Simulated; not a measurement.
{"property": "core-level binding energies and their shifts (XPS)", "surface": "GaN(0001), with OH on three in four of the top Ga atoms and H₂O on the rest", "species": "What this step leaves on the surface.", "step": "First ligand exchange, on GaN(0001), with OH on three in four of the top Ga atoms and H₂O on the rest: AlMe₃ monomer binds at O–H and loses Me as CH₄", "equation": "O–H* + AlMe₃ → O–AlMe₂* + CH₄", "notation": "A star marks what is bound to the surface. Me is methyl. AlMe₃ arrives as a monomer. Such compounds can form dimers or chains, and the energies leave out what it takes to part those.", "molecules": ["AlMe₃, trimethylaluminium (TMA)", "CH₄, methane"], "structure_from": "r²SCAN+rVV10 in our DFT code relaxed it, after a search with a learned potential. In that functional the step's energy is -3.00 eV, where a negative one is downhill. That doesn't show that the step occurs, and the product may have lower forms.", "series": ["Core levels after a step on several surfaces: AlMe₃ monomer binds at X–H and loses Me as CH₄, changing the surface", "Core levels after a step on GaN(0001), with OH on three in four of the top Ga atoms and H₂O on the rest: MMe₃ binds at O–H and loses Me as CH₄, changing the central atom M"], "slab": "The slab was cut from the bulk crystal, with 4 bilayers, and H on three in four of the back's N atoms, which fills its bands. The lowest 2 bilayers and those H are held. The top's arrangement is the lowest in DFT of several that annealing with the learned potential PET-MAD-S proposed. Here its cell has 48 N, 48 Ga, 12 O, 29 H, Al and 2 C in all, on 1.05 nm², which makes 0.95 of the added species per nm². The slab is undoped, so the field of the crystal's spontaneous polarisation isn't screened by carriers. The clean face is metastable, as a rearranged form of a slab of 132 atoms lies about 0.3 eV lower in r²SCAN+rVV10.", "definition": "A binding energy is the energy that takes one electron out of that atom's core shell, with the other electrons relaxed and the nuclei held, as in the main line of an X-ray photoelectron spectrum (XPS). It counts from the clean face's vacuum level, with the substrate's own lines held where they are on the clean face, as spectra are aligned in practice. A measured spectrum counts from the sample's Fermi level, and so lies several eV lower, so it's the distances between the lines here, the substrate's included, that compare with one. A shift is this line less the other, so that a positive one is a higher binding energy. Its initial-state part is the change in the depth of the shell's Kohn–Sham level without a hole, and its final-state part is the rest, which is negative where the hole is better screened. Satellites, multiplets and vibrations are left out.", "method": "Plane-wave PAW DFT in VASP 6.6.1, in r²SCAN, HSE06 and PBEsol, all on that one structure, with a cutoff of 450 eV, real-space projectors, Gaussian smearing of 0.05 eV, a shifted 2×2 mesh, and the Coulomb kernel cut off across the vacuum. The PAW files are N_GW, Ga_d, O, H, Al_GW and C. Each energy is the difference of two self-consistent total energies, with and without the hole (ΔSCF). The hole is spherical and has no spin, and the rest of the core is frozen. The runs have no spin. The electron leaves the slab. Our own classical correction turns the thin slab, with a hole in every cell, into a thick solid with one hole. It treats the hole as a charge in a layered dielectric (after Komsa and Pasquarello, Phys. Rev. Lett. 110, 095505, 2013), whose permittivity is the slab's own answer to a field in r²SCAN. With a hole the bands' fillings are held, with few or no empty bands, so VASP's warnings of too few bands and of their order are expected. The energy is minimised until a step gains under 3 meV, or for at most 16 steps (twice, if those still gain over 30), in PBEsol from the ground state's orbitals, and then in each other functional from the last one's. That aims at the state which grows out of the ground state, though where the hole pulls an empty level down, electrons can drift into it. HSE06 took one point of that mesh, plus r²SCAN's change from there to the whole mesh. Charges are Bader's, from critic2, and count the hole's own. They're only a rough guide to a shift, since a hole makes its atom's basin swell, and the border between two atoms of one element moves easily. So a species' gain of Bader electrons overstates what the hole draws from the slab, most of all where its atom is bonded to the surface. A bond here is a distance within about 0.4 Å of the sum of two covalent radii. For H that is 0.3 Å, so a line's fragment may be named without an H that bridges to the surface.", "scale": "The calculation gives only differences, so each functional is made to match one measured line of each element, which no shift depends on: Al 2p3/2 at 72.7 eV from the Fermi level in aluminium (as given by Preobrajenski et al., 2021), with HSE06 made to match r²SCAN on AlCl3 gas instead; C 1s at 290.84 eV in CH4 gas (as given by Wang and Chong, 2025); O 1s at 539.9 eV in H2O gas (as given by Ozaki et al., 2016); Ga 2p3/2 at 1116.4 eV from the Fermi level in gallium (as given by the X-Ray Data Booklet), with HSE06 made to match r²SCAN on GaMe3 gas instead; N 1s at 405.52 eV in NH3 gas (as given by Jana and Herbert, 2023). ", "known_errors": "Our lab check was on OH, water and small molecules on oxides, half of them on TiO₂. r²SCAN missed 14 measured shifts between two lines of one element in one sample by 0.30 eV on average, or 11% of their mean size (HSE06 by 0.31 eV and PBEsol by 0.29 eV), and by 1.1 at most, and had the right sign in 14 of the 14 of 0.2 eV or more. It missed 4 distances between lines of unlike elements by 0.34 eV on average, or 0.16% (HSE06 by 0.26 eV and PBEsol by 0.53 eV), and by 0.5 at most. That met our own marks. It had no case like this one, with such a species on this sort of substrate, so these values' errors may be larger. The scale of Al and Ga is set in a metallic crystal, and carries over to other materials less well. On such scales r²SCAN's binding energies of gases were off from measurements by -0.1 to +0.1 eV for Sn, -1.2 to -0.3 eV for Ti, -1.1 to -0.3 eV for Cr, +0.3 to +0.4 eV for Fe and +0.2 to +0.9 eV for Co (at most 0.3%), and no other element was tested. A distance between such a line and another element's has that error too, and shifts between like compounds should be surer. On the molecules by which we chose the PAW files, r²SCAN's shifts differed on average from those of all-electron PySCF, whose whole core relaxes, by 0.15 eV for Al (6%; 6 molecules; 0.09 eV in the final-state part alone), 0.05 eV for C (1%; 10 molecules; 0.03 eV in the final-state part alone), 0.03 eV for O (2%; 8 molecules; 0.05 eV in the final-state part alone), 0.04 eV for Ga (2%; 4 molecules; 0.29 eV in the final-state part alone) and 0.04 eV for N (1%; 8 molecules; 0.02 eV in the final-state part alone). In tests on a few insulators and semiconductors, a line moved by 0.03 eV on average and 0.16 at most with the holes twice as far apart, at the same coverage (21 holes, in PBEsol); by 0.03 eV on average and 0.10 at most with a thicker slab (9 holes, in PBEsol); by 0.01 eV on average and 0.08 at most with a finer k-mesh (15 holes, in PBEsol); by 0.03 eV on average and 0.13 at most with a cutoff of 600 eV and exact projectors (9 holes, in r²SCAN). Between our thin slabs of one compound, the distance of the substrate's own lines from each other varies by up to about 0.4 eV (0.7 in SrTiO₃). No shift of a surface species from a free molecule was checked against measurements, and such a one also has the error of the face's vacuum level. The lines are for this coverage, and include the field of the species in the other cells. In three PBEsol tests outside metals, a quarter of the coverage moved a line by 0.14 to 0.37 eV, or 14 to 27% of the species' change to the vacuum level. A line also depends on its structure: bonds 0.02 Å shorter moved one molecule's Hf 4f by 0.22 eV.", "doubts_on_the_structure": ["Each line's atom is described by its bonds in the structure that was used."], "substrate": {"about": "Its own lines are of a hole on one atom near the clean slab's middle, which is only 6 Å under its outermost atoms, moved by their initial-state shifts to the mean of that element's atoms there.", "doubt": "This polar slab has a field of its own, which tilted the inner levels by about 0.12 eV a bilayer in a PBEsol test of one ending. That lowers the top's lines against the substrate's own by roughly 0.2 eV, which isn't taken out, and can be most of a shift.", "binding_energy_eV": {"Ga 2p3/2": {"r²SCAN": 1122.23, "HSE06": 1122.35, "PBEsol": 1122.02}, "N 1s": {"r²SCAN": 402.21, "HSE06": 402.36, "PBEsol": 402.37}}, "standard_deviation_of_those_atoms'_levels_in_r²SCAN_eV": {"Ga": 0.08, "N": 0.02}, "electronic_permittivity_in_the_slab's_middle_in_r²SCAN": 5.5, "change_of_the_vacuum_level_from_the_clean_face's_in_r²SCAN_eV": 0.34}, "lines": [{"line": "Al 2p3/2", "atom": "Al1", "which_is": "Al in C2H6Al, bonded to 2 C, and to 2 O of the surface", "atoms_like_it_with_itself": 1, "bond_lengths_ang": {"C": [1.96, 1.99], "surface O": [1.86, 1.88]}, "height_over_the_clean_face's_outermost_heavy_atom_ang": 1.2, "binding_energy_eV": {"r²SCAN": 78.27, "HSE06": 78.25, "PBEsol": 78.12}, "shifts": [{"from": "free AlMe3's Al bonded to 3 C", "eV": {"r²SCAN": -1.07, "HSE06": -1.05, "PBEsol": -1.19}, "initial-state_part_in_r²SCAN_eV": 0.17, "final-state_part_in_r²SCAN_eV": -1.24}], "in_r²SCAN": {"bader_charge_without_and_with_the_hole_e": [2.37, 2.56], "species'_gain_of_bader_electrons_with_the_hole": 0.26, "correction_for_the_hole's_images_already_included_eV": 3.57}}, {"line": "C 1s", "atom": "C2", "which_is": "C in C2H6Al, bonded to 3 H and Al", "atoms_like_it_with_itself": 2, "bond_lengths_ang": {"H": [1.09, 1.09, 1.1], "Al": [1.96]}, "height_over_the_clean_face's_outermost_heavy_atom_ang": 2.5, "binding_energy_eV": {"r²SCAN": 287.89, "HSE06": 287.95, "PBEsol": 287.98}, "shifts": [{"from": "free AlMe3's C bonded to 3 H and Al", "eV": {"r²SCAN": -1.56, "HSE06": -1.53, "PBEsol": -1.57}, "initial-state_part_in_r²SCAN_eV": -0.51, "final-state_part_in_r²SCAN_eV": -1.05}], "in_r²SCAN": {"bader_charge_without_and_with_the_hole_e": [-0.7, -1.35], "species'_gain_of_bader_electrons_with_the_hole": 0.09, "range_of_the_like_atoms'_initial-state_shifts_from_this_one_eV": [0.0, 0.33], "correction_for_the_hole's_images_already_included_eV": 3.77}}, {"line": "O 1s", "atom": "O3", "which_is": "surface O bonded to H and Ga, and to Al of the species", "atoms_like_it_with_itself": 2, "bond_lengths_ang": {"H": [1.0], "Ga": [1.9], "species Al": [1.86]}, "hydrogen_bonds": ["donated to O, 1.73 Å from the H"], "height_over_the_clean_face's_outermost_heavy_atom_ang": 0.0, "binding_energy_eV": {"r²SCAN": 536.99, "HSE06": 537.0, "PBEsol": 536.91}, "in_r²SCAN": {"bader_charge_without_and_with_the_hole_e": [-1.44, -0.88], "range_of_the_like_atoms'_initial-state_shifts_from_this_one_eV": [0.0, 0.17], "correction_for_the_hole's_images_already_included_eV": 3.28}}], "agreement_of_the_functionals": {"shifts_whose_sign_they_agree_on": 2, "shifts_whose_sign_they_disagree_on": 0, "their_mean_span": "0.09 eV, or 7% of the shifts' mean size"}, "clean_face's_top_atoms'_binding_energies_in_r²SCAN_eV": ["O bonded to 2 H and Ga, 0.0 Å deep: 538.25", "O bonded to H and Ga, 0.0 Å deep: 536.27"], "structure": {"about": "In Å, with z along the outward normal. The atoms with lines are numbered, and the rest of the species and the slab's nearest atoms follow.", "cell_ang": [[11.006, 0.0, 0.0], [-5.503, 9.531, 0.0], [0.0, 0.0, 25.0]], "atoms": ["Al1 0.00 0.00 0.00", "C2 0.53 -1.40 1.27", "O3 1.32 0.52 -1.20", "C -0.59 1.58 1.07", "H -0.20 2.57 0.84", "H -0.22 1.35 2.07", "H -1.68 1.69 1.20", "H 0.39 -1.07 2.30", "H -0.03 -2.33 1.16", "H 1.59 -1.66 1.17", "H 2.21 0.08 -1.04", "O -1.36 -0.38 -1.23", "Ga 1.26 0.82 -3.08", "H -1.42 2.29 -0.67", "H 0.98 3.38 -0.76", "H 1.48 -2.97 -0.83", "H -0.61 -3.14 -1.09", "H -2.27 -0.04 -1.00", "O -1.63 2.96 -1.33", "O 0.84 -2.45 -1.34", "O 3.75 -0.67 -1.24", "H 3.79 -1.56 -0.87", "N 0.35 -0.75 -3.74", "N 3.10 0.87 -3.69", "O 1.69 3.80 -1.27", "O -1.46 -3.67 -1.28", "H -1.58 5.02 -0.83", "N 0.34 2.41 -3.69", "H -2.31 -3.18 -1.05", "H 3.33 3.23 -0.99", "O -3.89 0.68 -1.25", "H -3.85 3.41 -0.86", "Ga 1.26 -2.36 -3.12", "Ga 4.00 -0.75 -3.06"]}, "run_times": ["the ground state of a slab in VASP, in PBEsol and then r²SCAN, with its answer to a field (140 atoms): 1,536 s on 16 vCPUs (AMD EPYC).", "the ground state of a slab in VASP, in PBEsol and then r²SCAN and then HSE06 (140 atoms): 2,651 s on 16 vCPUs (Intel Xeon).", "a core hole of a slab in VASP, in PBEsol and then r²SCAN, 3 runs (140 atoms): 552 to 628 s each on 16 vCPUs (AMD EPYC, Intel Xeon).", "a core hole of a slab in VASP, in PBEsol and then r²SCAN and then HSE06, 3 runs (140 atoms): 1,637 to 2,699 s each on 16 vCPUs (AMD EPYC, Intel Xeon)."]}